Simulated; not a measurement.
{"material": "amorphous Lu₀.₅Sr₀.₅O₀.₉₁N₀.₂₃ on 4H-SiC", "family": "amorphous insulators on GaN and silicon carbide", "design": {"channel": "4H-SiC", "host": "Lu", "guest": "Sr", "share": 0.5, "nitrogen": 0.2}, "what": "one periodic stack of amorphous Lu₀.₅Sr₀.₅O₀.₉₁N₀.₂₃ and 4H-SiC(0001), with two interfaces", "formula": "Lu22Sr22C120H24N12O49Si120", "method": "Quenched from the melt with the learned potential PET-MAD, and partly relaxed in r²SCAN with the channel's inner planes held. The barriers use this stack's line-up, HSE06 edges for the channel, and dielectric-dependent PBE0 edges for the vibrating glass. The channel is two mirrored halves, whose backs are capped with hydrogen and face each other across a gap.", "check_against_measurements": {"summary": "Barriers for holes were compared with 18 photoemission values from three groups, mostly of simple oxides on GaN. A change of insulator within one group's values was 0.63 eV off, against 1.03 eV for predicting no change, but among the metal oxides alone it was hardly better than predicting no change. Barriers for electrons failed the same check (1.6 eV off, no better than no change), and oxynitrides, the interface's own dipole and the other properties are unchecked.", "properties": {"barrier for holes": {"bar": "missed, with an error in a change of 0.63 eV, where 0.5 was allowed and predicting no change gives 1.03", "least_change_taken_as_resolved": "0.65 eV"}}, "failed": {"barrier for electrons": "an error in a change of 1.63 eV, against a bar of 0.50 and 1.60 for predicting no change"}}, "known_limit": "Against 12 measured cases on GaN and SiC, ten of this method's conduction edges were within about 0.8 eV, as often high as low. MgO's was about 3 eV too low, and that of an oxide of Al and Ti 1.5 eV too high. So a change in the barrier for electrons between insulators was no better than predicting none.", "caveats": ["By our own rule, a cell is partly crystallised if its cations' strongest Bragg peak is over half a perfect crystal's. Glassy ones have 0.15 to 0.4 of it, and some lie between.", "The hybrid's gaps of these glasses can miss those of real films by about 2 eV either way. Silica's is 9.9 eV against a measured 8.9 (Afanas'ev and Stesmans, 2000), and MgO's barriers on GaN are 2.3 eV for holes and 0.1 for electrons, against a measured 1.2 and 2.8 (Supardan and colleagues, 2019)."], "quench_ps": 13.8, "partly_crystallised": false, "strongest_bragg_peak_of_the_cations": 0.248, "barriers_ev": {"electrons": -0.159, "holes": 0.037}, "r2scan_gap_at_one_k_point_ev": 0.673, "largest_force_left_ev_angstrom": 0.021, "structure_from_learned_potential": {"lattice_angstrom": [[9.228, 5.328, 0.0], [-9.228, 5.328, 0.0], [0.0, 0.0, 47.793]], "sites_fractional": [["Si", 0.0013, 0.5057, 0.5752], ["Si", 0.1682, 0.8343, 0.5646], ["Si", 0.0082, 0.0064, 0.5741], ["Si", 0.1645, 0.3391, 0.5734], ["Si", 0.3447, 0.6722, 0.5753], ["Si", 0.3329, 0.1761, 0.5755], ["Si", 0.4997, 0.5015, 0.5657], ["Si", 0.6659, 0.839, 0.5735], ["Si", 0.4966, 0.0029, 0.5744], ["Si", 0.6775, 0.3368, 0.5784], ["Si", 0.8303, 0.6671, 0.5743], ["Si", 0.8375, 0.1635, 0.5732], ["C", 0.1719, 0.6676, 0.5608], ["C", 0.3323, 0.0078, 0.5604], ["C", 0.1693, 0.174, 0.5603], ["C", 0.3324, 0.5016, 0.5592], ["C", 0.5014, 0.8396, 0.5598], ["C", 0.5055, 0.3348, 0.562], ["C", 0.6667, 0.6706, 0.56], ["C", 0.8377, 0.9983, 0.5598], ["C", 0.6681, 0.1676, 0.5618], ["C", 0.8353, 0.504, 0.5613], ["C", 0.9988, 0.8337, 0.5604], ["C", 0.9991, 0.3383, 0.5604], ["Si", 0.1675, 0.6659, 0.5204], ["Si", 0.3338, 0.0021, 0.5202], ["Si", 0.1669, 0.1681, 0.5209], ["Si", 0.3327, 0.5003, 0.5199], ["Si", 0.5006, 0.835, 0.5209], ["Si", 0.5012, 0.3327, 0.5209], ["Si", 0.667, 0.6677, 0.52], ["Si", 0.834, 0.0, 0.5208], ["Si", 0.6674, 0.1671, 0.5218], ["Si", 0.8333, 0.4997, 0.5216], ["Si", 0.999, 0.8332, 0.5201], ["Si", 0.9991, 0.334, 0.521], ["C", 0.1667, 0.5, 0.5077], ["C", 0.3333, 0.8333, 0.5077], ["C", 0.1667, 1.0, 0.5077], ["C", 0.3333, 0.3333, 0.5077], ["C", 0.5, 0.6667, 0.5077], ["C", 0.5, 0.1667, 0.5077], ["C", 0.6667, 0.5, 0.5077], ["C", 0.8333, 0.8333, 0.5077], ["C", 0.6667, 1.0, 0.5077], ["C", 0.8333, 0.3333, 0.5077], ["C", 0.0, 0.6667, 0.5077], ["C", 0.0, 0.1667, 0.5077], ["Si", 0.1667, 0.5, 0.468], ["Si", 0.3333, 0.8333, 0.468], ["Si", 0.1667, 1.0, 0.468], ["Si", 0.3333, 0.3333, 0.468], ["Si", 0.5, 0.6667, 0.468], ["Si", 0.5, 0.1667, 0.468], ["Si", 0.6667, 0.5, 0.468], ["Si", 0.8333, 0.8333, 0.468], ["Si", 0.6667, 1.0, 0.468], ["Si", 0.8333, 0.3333, 0.468], ["Si", 0.0, 0.6667, 0.468], ["Si", 0.0, 0.1667, 0.468], ["C", 0.1667, 0.6667, 0.4548], ["C", 0.3333, 0.0, 0.4548], ["C", 0.1667, 0.1667, 0.4548], ["C", 0.3333, 0.5, 0.4548], ["C", 0.5, 0.8333, 0.4548], ["C", 0.5, 0.3333, 0.4548], ["C", 0.6667, 0.6667, 0.4548], ["C", 0.8333, 0.0, 0.4548], ["C", 0.6667, 0.1667, 0.4548], ["C", 0.8333, 0.5, 0.4548], ["C", 0.0, 0.8333, 0.4548], ["C", 0.0, 0.3333, 0.4548], ["Si", 0.1667, 0.6667, 0.4153], ["Si", 0.3333, 0.0, 0.4153], ["Si", 0.1667, 0.1667, 0.4153], ["Si", 0.3333, 0.5, 0.4153], ["Si", 0.5, 0.8333, 0.4153], ["Si", 0.5, 0.3333, 0.4153], ["Si", 0.6667, 0.6667, 0.4153], ["Si", 0.8333, 0.0, 0.4153], ["Si", 0.6667, 0.1667, 0.4153], ["Si", 0.8333, 0.5, 0.4153], ["Si", 0.0, 0.8333, 0.4153], ["Si", 0.0, 0.3333, 0.4153], ["C", 1.0, 0.5, 0.4023], ["C", 0.1667, 0.8333, 0.4023], ["C", 0.0, 0.0, 0.4023], ["C", 0.1667, 0.3333, 0.4023], ["C", 0.3333, 0.6667, 0.4023], ["C", 0.3333, 0.1667, 0.4023], ["C", 0.5, 0.5, 0.4023], ["C", 0.6667, 0.8333, 0.4023], ["C", 0.5, 1.0, 0.4023], ["C", 0.6667, 0.3333, 0.4023], ["C", 0.8333, 0.6667, 0.4023], ["C", 0.8333, 0.1667, 0.4023], ["Si", 1.0, 0.5, 0.3627], ["Si", 0.1667, 0.8333, 0.3627], ["Si", 0.0, 0.0, 0.3627], ["Si", 0.1667, 0.3333, 0.3627], ["Si", 0.3333, 0.6667, 0.3627], ["Si", 0.3333, 0.1667, 0.3627], ["Si", 0.5, 0.5, 0.3627], ["Si", 0.6667, 0.8333, 0.3627], ["Si", 0.5, 1.0, 0.3627], ["Si", 0.6667, 0.3333, 0.3627], ["Si", 0.8333, 0.6667, 0.3627], ["Si", 0.8333, 0.1667, 0.3627], ["C", 0.1667, 0.6667, 0.3495], ["C", 0.3333, 0.0, 0.3495], ["C", 0.1667, 0.1667, 0.3495], ["C", 0.3333, 0.5, 0.3495], ["C", 0.5, 0.8333, 0.3495], ["C", 0.5, 0.3333, 0.3495], ["C", 0.6667, 0.6667, 0.3495], ["C", 0.8333, 0.0, 0.3495], ["C", 0.6667, 0.1667, 0.3495], ["C", 0.8333, 0.5, 0.3495], ["C", 0.0, 0.8333, 0.3495], ["C", 0.0, 0.3333, 0.3495], ["H", 0.1667, 0.6667, 0.3271], ["H", 0.3333, 0.0, 0.3271], ["H", 0.1667, 0.1667, 0.3271], ["H", 0.3333, 0.5, 0.3271], ["H", 0.5, 0.8333, 0.3271], ["H", 0.5, 0.3333, 0.3271], ["H", 0.6667, 0.6667, 0.3271], ["H", 0.8333, 0.0, 0.3271], ["H", 0.6667, 0.1667, 0.3271], ["H", 0.8333, 0.5, 0.3271], ["H", 0.0, 0.8333, 0.3271], ["H", 0.0, 0.3333, 0.3271], ["Si", 0.0018, 0.5009, 0.0013], ["Si", 0.1598, 0.828, 0.9997], ["Si", 0.9991, 0.9988, 0.0019], ["Si", 0.1686, 0.3359, 0.0015], ["Si", 0.3337, 0.6697, 0.9992], ["Si", 0.3332, 0.1667, 0.9962], ["Si", 0.5015, 0.5023, 0.9981], ["Si", 0.6713, 0.8393, 0.9988], ["Si", 0.5018, 0.0002, 0.0077], ["Si", 0.6656, 0.3351, 0.9984], ["Si", 0.8336, 0.667, 0.9998], ["Si", 0.8404, 0.1691, 0.9983], ["C", 0.1684, 0.6679, 0.0134], ["C", 0.3319, 0.9988, 0.0118], ["C", 0.1692, 0.1672, 0.013], ["C", 0.3367, 0.5044, 0.0127], ["C", 0.5009, 0.8326, 0.0136], ["C", 0.499, 0.3334, 0.0115], ["C", 0.667, 0.6684, 0.0122], ["C", 0.8344, 0.003, 0.0137], ["C", 0.6699, 0.1694, 0.0118], ["C", 0.832, 0.4989, 0.013], ["C", 0.9989, 0.8319, 0.0141], ["C", 0.0008, 0.3342, 0.0138], ["Si", 0.167, 0.6667, 0.0528], ["Si", 0.3322, 1.0, 0.0528], ["Si", 0.1677, 0.1671, 0.0524], ["Si", 0.3343, 0.501, 0.0524], ["Si", 0.5, 0.8322, 0.0534], ["Si", 0.4995, 0.3339, 0.0517], ["Si", 0.6668, 0.6668, 0.052], ["Si", 0.8337, 0.0006, 0.0527], ["Si", 0.6683, 0.1682, 0.0529], ["Si", 0.8325, 0.4999, 0.0525], ["Si", 0.9993, 0.8324, 0.053], ["Si", 1.0, 0.3329, 0.0529], ["C", 0.1667, 0.5, 0.0657], ["C", 0.3333, 0.8333, 0.0657], ["C", 0.1667, 1.0, 0.0657], ["C", 0.3333, 0.3333, 0.0657], ["C", 0.5, 0.6667, 0.0657], ["C", 0.5, 0.1667, 0.0657], ["C", 0.6667, 0.5, 0.0657], ["C", 0.8333, 0.8333, 0.0657], ["C", 0.6667, 1.0, 0.0657], ["C", 0.8333, 0.3333, 0.0657], ["C", 0.0, 0.6667, 0.0657], ["C", 0.0, 0.1667, 0.0657], ["Si", 0.1667, 0.5, 0.1054], ["Si", 0.3333, 0.8333, 0.1054], ["Si", 0.1667, 1.0, 0.1054], ["Si", 0.3333, 0.3333, 0.1054], ["Si", 0.5, 0.6667, 0.1054], ["Si", 0.5, 0.1667, 0.1054], ["Si", 0.6667, 0.5, 0.1054], ["Si", 0.8333, 0.8333, 0.1054], ["Si", 0.6667, 1.0, 0.1054], ["Si", 0.8333, 0.3333, 0.1054], ["Si", 0.0, 0.6667, 0.1054], ["Si", 0.0, 0.1667, 0.1054], ["C", 0.1667, 0.6667, 0.1186], ["C", 0.3333, 0.0, 0.1186], ["C", 0.1667, 0.1667, 0.1186], ["C", 0.3333, 0.5, 0.1186], ["C", 0.5, 0.8333, 0.1186], ["C", 0.5, 0.3333, 0.1186], ["C", 0.6667, 0.6667, 0.1186], ["C", 0.8333, 0.0, 0.1186], ["C", 0.6667, 0.1667, 0.1186], ["C", 0.8333, 0.5, 0.1186], ["C", 0.0, 0.8333, 0.1186], ["C", 0.0, 0.3333, 0.1186], ["Si", 0.1667, 0.6667, 0.1581], ["Si", 0.3333, 0.0, 0.1581], ["Si", 0.1667, 0.1667, 0.1581], ["Si", 0.3333, 0.5, 0.1581], ["Si", 0.5, 0.8333, 0.1581], ["Si", 0.5, 0.3333, 0.1581], ["Si", 0.6667, 0.6667, 0.1581], ["Si", 0.8333, 0.0, 0.1581], ["Si", 0.6667, 0.1667, 0.1581], ["Si", 0.8333, 0.5, 0.1581], ["Si", 0.0, 0.8333, 0.1581], ["Si", 0.0, 0.3333, 0.1581], ["C", 1.0, 0.5, 0.1711], ["C", 0.1667, 0.8333, 0.1711], ["C", 0.0, 0.0, 0.1711], ["C", 0.1667, 0.3333, 0.1711], ["C", 0.3333, 0.6667, 0.1711], ["C", 0.3333, 0.1667, 0.1711], ["C", 0.5, 0.5, 0.1711], ["C", 0.6667, 0.8333, 0.1711], ["C", 0.5, 1.0, 0.1711], ["C", 0.6667, 0.3333, 0.1711], ["C", 0.8333, 0.6667, 0.1711], ["C", 0.8333, 0.1667, 0.1711], ["Si", 1.0, 0.5, 0.2107], ["Si", 0.1667, 0.8333, 0.2107], ["Si", 0.0, 0.0, 0.2107], ["Si", 0.1667, 0.3333, 0.2107], ["Si", 0.3333, 0.6667, 0.2107], ["Si", 0.3333, 0.1667, 0.2107], ["Si", 0.5, 0.5, 0.2107], ["Si", 0.6667, 0.8333, 0.2107], ["Si", 0.5, 1.0, 0.2107], ["Si", 0.6667, 0.3333, 0.2107], ["Si", 0.8333, 0.6667, 0.2107], ["Si", 0.8333, 0.1667, 0.2107], ["C", 0.1667, 0.6667, 0.2239], ["C", 0.3333, 0.0, 0.2239], ["C", 0.1667, 0.1667, 0.2239], ["C", 0.3333, 0.5, 0.2239], ["C", 0.5, 0.8333, 0.2239], ["C", 0.5, 0.3333, 0.2239], ["C", 0.6667, 0.6667, 0.2239], ["C", 0.8333, 0.0, 0.2239], ["C", 0.6667, 0.1667, 0.2239], ["C", 0.8333, 0.5, 0.2239], ["C", 0.0, 0.8333, 0.2239], ["C", 0.0, 0.3333, 0.2239], ["H", 0.1667, 0.6667, 0.2463], ["H", 0.3333, 0.0, 0.2463], ["H", 0.1667, 0.1667, 0.2463], ["H", 0.3333, 0.5, 0.2463], ["H", 0.5, 0.8333, 0.2463], ["H", 0.5, 0.3333, 0.2463], ["H", 0.6667, 0.6667, 0.2463], ["H", 0.8333, 0.0, 0.2463], ["H", 0.6667, 0.1667, 0.2463], ["H", 0.8333, 0.5, 0.2463], ["H", 0.0, 0.8333, 0.2463], ["H", 0.0, 0.3333, 0.2463], ["Lu", 0.489, 0.3305, 0.8339], ["Sr", 0.8471, 0.9221, 0.6395], ["O", 0.8588, 0.5895, 0.7621], ["N", 0.3636, 0.6655, 0.6095], ["O", 0.3844, 0.8239, 0.8427], ["Lu", 0.4418, 0.3768, 0.703], ["O", 0.5028, 0.5079, 0.9632], ["O", 0.1479, 0.8215, 0.9659], ["O", 0.9321, 0.8407, 0.8502], ["Lu", 0.8451, 0.5545, 0.6416], ["O", 0.9746, 0.0205, 0.9151], ["O", 0.6617, 0.793, 0.9036], ["N", 0.6317, 0.0481, 0.787], ["Sr", 0.5004, 0.3337, 0.9289], ["Sr", 0.442, 0.1254, 0.7601], ["O", 0.8198, 0.6767, 0.6079], ["O", 0.4717, 0.8669, 0.7325], ["O", 0.9991, 0.4093, 0.7822], ["O", 0.2652, 0.2991, 0.9067], ["Sr", 0.1577, 0.4874, 0.9339], ["O", 0.9485, 0.4396, 0.9074], ["O", 0.9928, 0.8968, 0.7169], ["N", 0.6984, 0.3438, 0.6134], ["Lu", 0.5429, 0.0534, 0.8276], ["O", 0.6882, 0.0138, 0.8518], ["O", 0.8507, 0.1766, 0.9646], ["O", 0.0084, 0.5073, 0.9674], ["O", 0.0129, 0.525, 0.6093], ["Sr", 0.0668, 0.366, 0.7], ["Lu", 0.5324, 0.8656, 0.8815], ["Sr", 0.6275, 0.0618, 0.7048], ["Lu", 0.7757, 0.0127, 0.9336], ["O", 0.875, 0.6561, 0.91], ["Lu", 0.2605, 0.6125, 0.8248], ["Sr", 0.139, 0.059, 0.8772], ["Sr", 0.3978, 0.6701, 0.7008], ["O", 0.1243, 0.5946, 0.7221], ["O", 0.6584, 0.8346, 0.6071], ["Lu", 0.1855, 0.2296, 0.6389], ["N", 0.5671, 0.4915, 0.8715], ["Lu", 0.7597, 0.6979, 0.8798], ["O", 0.3506, 0.1017, 0.837], ["Lu", 0.8185, 0.2565, 0.6364], ["O", 0.2256, 0.2717, 0.7252], ["O", 0.3554, 0.6492, 0.9005], ["Lu", 0.5258, 0.8231, 0.7704], ["O", 0.1656, 0.355, 0.607], ["Lu", 0.9981, 0.8421, 0.9375], ["N", 0.5512, 0.5691, 0.7268], ["Lu", 0.1096, 0.0938, 0.6984], ["Sr", 0.2419, 0.3439, 0.7769], ["O", 0.1748, 0.8531, 0.7743], ["N", 0.2977, 0.4319, 0.6639], ["O", 0.9883, 0.1044, 0.7835], ["N", 0.4992, 0.3677, 0.7897], ["Lu", 0.3638, 0.475, 0.8785], ["Lu", 0.8601, 0.1924, 0.7697], ["Sr", 0.3711, 0.9535, 0.9407], ["Lu", 0.1939, 0.5515, 0.6384], ["O", 0.4626, 0.9963, 0.6076], ["O", 0.0681, 0.6128, 0.8337], ["Lu", 0.6389, 0.5596, 0.766], ["Sr", 0.1812, 0.8996, 0.6303], ["O", 0.1752, 0.9015, 0.9073], ["O", 0.3343, 0.1886, 0.6095], ["Sr", 0.9635, 0.8754, 0.7641], ["O", 0.8417, 0.6642, 0.9655], ["O", 0.6098, 0.7848, 0.6662], ["O", 0.1697, 0.3406, 0.9675], ["Sr", 0.7903, 0.4251, 0.7145], ["O", 0.2387, 0.0879, 0.666], ["N", 0.5289, 0.2351, 0.7135], ["O", 0.6689, 0.3372, 0.964], ["N", 0.2914, 0.7649, 0.6594], ["Sr", 0.1599, 0.8704, 0.8233], ["O", 0.9931, 0.9919, 0.9679], ["Sr", 0.8144, 0.9443, 0.8199], ["O", 0.6554, 0.4897, 0.6683], ["Sr", 0.4993, 0.2061, 0.6496], ["O", 0.9977, 0.1439, 0.6677], ["Lu", 0.515, 0.6833, 0.94], ["O", 0.0384, 0.0107, 0.6075], ["N", 0.664, 0.8514, 0.964], ["Sr", 0.0853, 0.6717, 0.8834], ["Sr", 0.7727, 0.2385, 0.8796], ["O", 0.3419, 0.6825, 0.9647], ["O", 0.6618, 0.2796, 0.8385], ["Lu", 0.8505, 0.4918, 0.9412], ["Lu", 0.109, 0.6291, 0.7635], ["O", 0.6423, 0.0886, 0.6557], ["Sr", 0.7568, 0.7266, 0.6958], ["N", 0.328, 0.1544, 0.9608], ["Lu", 0.1517, 0.1723, 0.9436], ["O", 0.3111, 0.6448, 0.7825], ["O", 0.8487, 0.2319, 0.7276], ["O", 0.2873, 0.4367, 0.8375], ["N", 0.6009, 0.0369, 0.9106], ["O", 0.6934, 0.7712, 0.7817], ["Lu", 0.4991, 0.8652, 0.6375], ["O", 0.9605, 0.7613, 0.6611], ["Sr", 0.5314, 0.5756, 0.6338], ["Sr", 0.1507, 0.7985, 0.6962], ["Sr", 0.8403, 0.4637, 0.809], ["O", 0.8573, 0.1459, 0.6062], ["O", 0.9371, 0.4351, 0.6648]]}, "structure_after_r2scan": {"lattice_angstrom": [[9.228, 5.328, 0.0], [-9.228, 5.328, 0.0], [0.0, 0.0, 47.793]], "sites_fractional": [["Si", 0.0019, 0.507, 0.575], ["Si", 0.1679, 0.8326, 0.5643], ["Si", 0.0068, 0.0031, 0.5741], ["Si", 0.1634, 0.3359, 0.5735], ["Si", 0.3435, 0.6682, 0.5755], ["Si", 0.3318, 0.1741, 0.5755], ["Si", 0.4994, 0.4987, 0.5648], ["Si", 0.6644, 0.8363, 0.5736], ["Si", 0.4954, 0.9986, 0.5748], ["Si", 0.6785, 0.3311, 0.5787], ["Si", 0.8282, 0.6627, 0.5743], ["Si", 0.837, 0.1611, 0.5734], ["C", 0.1725, 0.6671, 0.5603], ["C", 0.3321, 0.0058, 0.5605], ["C", 0.1679, 0.171, 0.5603], ["C", 0.3321, 0.4985, 0.5592], ["C", 0.5001, 0.8363, 0.5599], ["C", 0.5058, 0.3328, 0.5622], ["C", 0.6659, 0.6683, 0.5598], ["C", 0.8368, 0.9958, 0.5598], ["C", 0.667, 0.1634, 0.5618], ["C", 0.8339, 0.5007, 0.5612], ["C", 0.998, 0.8307, 0.5605], ["C", 0.9986, 0.3373, 0.5607], ["Si", 0.1678, 0.666, 0.5203], ["Si", 0.3337, 0.0018, 0.5203], ["Si", 0.1664, 0.1676, 0.5211], ["Si", 0.3325, 0.4998, 0.5199], ["Si", 0.5005, 0.8346, 0.5211], ["Si", 0.5013, 0.3326, 0.521], ["Si", 0.6669, 0.6674, 0.52], ["Si", 0.8338, 0.9997, 0.521], ["Si", 0.6674, 0.1661, 0.522], ["Si", 0.833, 0.4988, 0.5217], ["Si", 0.9987, 0.8324, 0.5202], ["Si", 0.9987, 0.3337, 0.5214], ["C", 0.1667, 0.5, 0.5077], ["C", 0.3333, 0.8333, 0.5077], ["C", 0.1667, 1.0, 0.5077], ["C", 0.3333, 0.3333, 0.5077], ["C", 0.5, 0.6667, 0.5077], ["C", 0.5, 0.1667, 0.5077], ["C", 0.6667, 0.5, 0.5077], ["C", 0.8333, 0.8333, 0.5077], ["C", 0.6667, 1.0, 0.5077], ["C", 0.8333, 0.3333, 0.5077], ["C", 0.0, 0.6667, 0.5077], ["C", 0.0, 0.1667, 0.5077], ["Si", 0.1667, 0.5, 0.468], ["Si", 0.3333, 0.8333, 0.468], ["Si", 0.1667, 1.0, 0.468], ["Si", 0.3333, 0.3333, 0.468], ["Si", 0.5, 0.6667, 0.468], ["Si", 0.5, 0.1667, 0.468], ["Si", 0.6667, 0.5, 0.468], ["Si", 0.8333, 0.8333, 0.468], ["Si", 0.6667, 1.0, 0.468], ["Si", 0.8333, 0.3333, 0.468], ["Si", 0.0, 0.6667, 0.468], ["Si", 0.0, 0.1667, 0.468], ["C", 0.1667, 0.6667, 0.4548], ["C", 0.3333, 0.0, 0.4548], ["C", 0.1667, 0.1667, 0.4548], ["C", 0.3333, 0.5, 0.4548], ["C", 0.5, 0.8333, 0.4548], ["C", 0.5, 0.3333, 0.4548], ["C", 0.6667, 0.6667, 0.4548], ["C", 0.8333, 0.0, 0.4548], ["C", 0.6667, 0.1667, 0.4548], ["C", 0.8333, 0.5, 0.4548], ["C", 0.0, 0.8333, 0.4548], ["C", 0.0, 0.3333, 0.4548], ["Si", 0.1667, 0.6667, 0.4153], ["Si", 0.3333, 0.0, 0.4153], ["Si", 0.1667, 0.1667, 0.4153], ["Si", 0.3333, 0.5, 0.4153], ["Si", 0.5, 0.8333, 0.4153], ["Si", 0.5, 0.3333, 0.4153], ["Si", 0.6667, 0.6667, 0.4153], ["Si", 0.8333, 0.0, 0.4153], ["Si", 0.6667, 0.1667, 0.4153], ["Si", 0.8333, 0.5, 0.4153], ["Si", 0.0, 0.8333, 0.4153], ["Si", 0.0, 0.3333, 0.4153], ["C", 1.0, 0.5, 0.4023], ["C", 0.1667, 0.8333, 0.4023], ["C", 0.0, 0.0, 0.4023], ["C", 0.1667, 0.3333, 0.4023], ["C", 0.3333, 0.6667, 0.4023], ["C", 0.3333, 0.1667, 0.4023], ["C", 0.5, 0.5, 0.4023], ["C", 0.6667, 0.8333, 0.4023], ["C", 0.5, 1.0, 0.4023], ["C", 0.6667, 0.3333, 0.4023], ["C", 0.8333, 0.6667, 0.4023], ["C", 0.8333, 0.1667, 0.4023], ["Si", 1.0, 0.5, 0.3627], ["Si", 0.1667, 0.8333, 0.3627], ["Si", 0.0, 0.0, 0.3627], ["Si", 0.1667, 0.3333, 0.3627], ["Si", 0.3333, 0.6667, 0.3627], ["Si", 0.3333, 0.1667, 0.3627], ["Si", 0.5, 0.5, 0.3627], ["Si", 0.6667, 0.8333, 0.3627], ["Si", 0.5, 1.0, 0.3627], ["Si", 0.6667, 0.3333, 0.3627], ["Si", 0.8333, 0.6667, 0.3627], ["Si", 0.8333, 0.1667, 0.3627], ["C", 0.1667, 0.6667, 0.3495], ["C", 0.3333, 0.0, 0.3495], ["C", 0.1667, 0.1667, 0.3495], ["C", 0.3333, 0.5, 0.3495], ["C", 0.5, 0.8333, 0.3495], ["C", 0.5, 0.3333, 0.3495], ["C", 0.6667, 0.6667, 0.3495], ["C", 0.8333, 0.0, 0.3495], ["C", 0.6667, 0.1667, 0.3495], ["C", 0.8333, 0.5, 0.3495], ["C", 0.0, 0.8333, 0.3495], ["C", 0.0, 0.3333, 0.3495], ["H", 0.1667, 0.6667, 0.3271], ["H", 0.3333, 0.0, 0.3271], ["H", 0.1667, 0.1667, 0.3271], ["H", 0.3333, 0.5, 0.3271], ["H", 0.5, 0.8333, 0.3271], ["H", 0.5, 0.3333, 0.3271], ["H", 0.6667, 0.6667, 0.3271], ["H", 0.8333, 0.0, 0.3271], ["H", 0.6667, 0.1667, 0.3271], ["H", 0.8333, 0.5, 0.3271], ["H", 0.0, 0.8333, 0.3271], ["H", 0.0, 0.3333, 0.3271], ["Si", 0.0006, 0.4995, 0.0013], ["Si", 0.1574, 0.8265, 0.9995], ["Si", 0.9968, 0.9968, 0.002], ["Si", 0.1664, 0.3334, 0.0015], ["Si", 0.3306, 0.6672, 0.9994], ["Si", 0.3324, 0.1654, 0.9965], ["Si", 0.4996, 0.5009, 0.9984], ["Si", 0.6693, 0.8371, 0.9988], ["Si", 0.5005, 0.9989, 0.0078], ["Si", 0.6636, 0.3331, 0.9988], ["Si", 0.8317, 0.6646, 0.9999], ["Si", 0.8379, 0.1675, 0.9986], ["C", 0.1664, 0.6667, 0.0135], ["C", 0.3306, 0.9973, 0.0118], ["C", 0.1674, 0.1653, 0.0131], ["C", 0.3345, 0.5022, 0.0128], ["C", 0.4991, 0.8313, 0.0135], ["C", 0.4978, 0.3326, 0.0117], ["C", 0.6656, 0.6669, 0.0123], ["C", 0.8325, 0.0013, 0.0137], ["C", 0.6682, 0.1679, 0.0123], ["C", 0.8311, 0.4972, 0.0131], ["C", 0.997, 0.8304, 0.0141], ["C", 0.9995, 0.3329, 0.0138], ["Si", 0.1665, 0.6664, 0.0526], ["Si", 0.332, 0.9995, 0.0528], ["Si", 0.1674, 0.1668, 0.0524], ["Si", 0.3337, 0.5005, 0.0523], ["Si", 0.4997, 0.832, 0.0533], ["Si", 0.4992, 0.3337, 0.0517], ["Si", 0.6668, 0.6667, 0.052], ["Si", 0.8334, 0.0003, 0.0526], ["Si", 0.668, 0.1677, 0.053], ["Si", 0.8324, 0.4996, 0.0524], ["Si", 0.9989, 0.832, 0.0529], ["Si", 0.9998, 0.3327, 0.0527], ["C", 0.1667, 0.5, 0.0657], ["C", 0.3333, 0.8333, 0.0657], ["C", 0.1667, 1.0, 0.0657], ["C", 0.3333, 0.3333, 0.0657], ["C", 0.5, 0.6667, 0.0657], ["C", 0.5, 0.1667, 0.0657], ["C", 0.6667, 0.5, 0.0657], ["C", 0.8333, 0.8333, 0.0657], ["C", 0.6667, 1.0, 0.0657], ["C", 0.8333, 0.3333, 0.0657], ["C", 0.0, 0.6667, 0.0657], ["C", 0.0, 0.1667, 0.0657], ["Si", 0.1667, 0.5, 0.1054], ["Si", 0.3333, 0.8333, 0.1054], ["Si", 0.1667, 1.0, 0.1054], ["Si", 0.3333, 0.3333, 0.1054], ["Si", 0.5, 0.6667, 0.1054], ["Si", 0.5, 0.1667, 0.1054], ["Si", 0.6667, 0.5, 0.1054], ["Si", 0.8333, 0.8333, 0.1054], ["Si", 0.6667, 1.0, 0.1054], ["Si", 0.8333, 0.3333, 0.1054], ["Si", 0.0, 0.6667, 0.1054], ["Si", 0.0, 0.1667, 0.1054], ["C", 0.1667, 0.6667, 0.1186], ["C", 0.3333, 0.0, 0.1186], ["C", 0.1667, 0.1667, 0.1186], ["C", 0.3333, 0.5, 0.1186], ["C", 0.5, 0.8333, 0.1186], ["C", 0.5, 0.3333, 0.1186], ["C", 0.6667, 0.6667, 0.1186], ["C", 0.8333, 0.0, 0.1186], ["C", 0.6667, 0.1667, 0.1186], ["C", 0.8333, 0.5, 0.1186], ["C", 0.0, 0.8333, 0.1186], ["C", 0.0, 0.3333, 0.1186], ["Si", 0.1667, 0.6667, 0.1581], ["Si", 0.3333, 0.0, 0.1581], ["Si", 0.1667, 0.1667, 0.1581], ["Si", 0.3333, 0.5, 0.1581], ["Si", 0.5, 0.8333, 0.1581], ["Si", 0.5, 0.3333, 0.1581], ["Si", 0.6667, 0.6667, 0.1581], ["Si", 0.8333, 0.0, 0.1581], ["Si", 0.6667, 0.1667, 0.1581], ["Si", 0.8333, 0.5, 0.1581], ["Si", 0.0, 0.8333, 0.1581], ["Si", 0.0, 0.3333, 0.1581], ["C", 1.0, 0.5, 0.1711], ["C", 0.1667, 0.8333, 0.1711], ["C", 0.0, 0.0, 0.1711], ["C", 0.1667, 0.3333, 0.1711], ["C", 0.3333, 0.6667, 0.1711], ["C", 0.3333, 0.1667, 0.1711], ["C", 0.5, 0.5, 0.1711], ["C", 0.6667, 0.8333, 0.1711], ["C", 0.5, 1.0, 0.1711], ["C", 0.6667, 0.3333, 0.1711], ["C", 0.8333, 0.6667, 0.1711], ["C", 0.8333, 0.1667, 0.1711], ["Si", 1.0, 0.5, 0.2107], ["Si", 0.1667, 0.8333, 0.2107], ["Si", 0.0, 0.0, 0.2107], ["Si", 0.1667, 0.3333, 0.2107], ["Si", 0.3333, 0.6667, 0.2107], ["Si", 0.3333, 0.1667, 0.2107], ["Si", 0.5, 0.5, 0.2107], ["Si", 0.6667, 0.8333, 0.2107], ["Si", 0.5, 1.0, 0.2107], ["Si", 0.6667, 0.3333, 0.2107], ["Si", 0.8333, 0.6667, 0.2107], ["Si", 0.8333, 0.1667, 0.2107], ["C", 0.1667, 0.6667, 0.2239], ["C", 0.3333, 0.0, 0.2239], ["C", 0.1667, 0.1667, 0.2239], ["C", 0.3333, 0.5, 0.2239], ["C", 0.5, 0.8333, 0.2239], ["C", 0.5, 0.3333, 0.2239], ["C", 0.6667, 0.6667, 0.2239], ["C", 0.8333, 0.0, 0.2239], ["C", 0.6667, 0.1667, 0.2239], ["C", 0.8333, 0.5, 0.2239], ["C", 0.0, 0.8333, 0.2239], ["C", 0.0, 0.3333, 0.2239], ["H", 0.1667, 0.6667, 0.2463], ["H", 0.3333, 0.0, 0.2463], ["H", 0.1667, 0.1667, 0.2463], ["H", 0.3333, 0.5, 0.2463], ["H", 0.5, 0.8333, 0.2463], ["H", 0.5, 0.3333, 0.2463], ["H", 0.6667, 0.6667, 0.2463], ["H", 0.8333, 0.0, 0.2463], ["H", 0.6667, 0.1667, 0.2463], ["H", 0.8333, 0.5, 0.2463], ["H", 0.0, 0.8333, 0.2463], ["H", 0.0, 0.3333, 0.2463], ["Lu", 0.4571, 0.3106, 0.8335], ["Sr", 0.8405, 0.8946, 0.6391], ["O", 0.8262, 0.5715, 0.7653], ["N", 0.3565, 0.6545, 0.6095], ["O", 0.3591, 0.8023, 0.8433], ["Lu", 0.4105, 0.3481, 0.7038], ["O", 0.4992, 0.5065, 0.9636], ["O", 0.1423, 0.82, 0.9658], ["O", 0.9134, 0.8313, 0.8496], ["Lu", 0.8429, 0.5374, 0.6404], ["O", 0.9653, 0.0157, 0.9154], ["O", 0.6509, 0.7828, 0.9031], ["N", 0.5876, 0.0252, 0.7863], ["Sr", 0.4966, 0.3338, 0.9295], ["Sr", 0.4032, 0.1069, 0.7608], ["O", 0.8131, 0.6674, 0.6079], ["O", 0.4218, 0.8295, 0.7321], ["O", 0.9564, 0.3841, 0.7843], ["O", 0.2605, 0.2971, 0.9072], ["Sr", 0.1502, 0.4763, 0.9339], ["O", 0.9387, 0.4266, 0.9075], ["O", 0.9719, 0.8751, 0.7163], ["N", 0.7001, 0.3291, 0.6136], ["Lu", 0.5122, 0.0342, 0.8277], ["O", 0.6667, 0.004, 0.851], ["O", 0.8442, 0.1739, 0.9649], ["O", 0.0067, 0.5044, 0.9673], ["O", 0.0194, 0.5415, 0.6087], ["Sr", 0.042, 0.3451, 0.7005], ["Lu", 0.5206, 0.8565, 0.8818], ["Sr", 0.5897, 0.0354, 0.7066], ["Lu", 0.7692, 0.011, 0.9338], ["O", 0.8636, 0.6453, 0.91], ["Lu", 0.2289, 0.5896, 0.826], ["Sr", 0.1243, 0.0523, 0.8766], ["Sr", 0.3913, 0.6485, 0.6991], ["O", 0.0621, 0.5597, 0.723], ["O", 0.654, 0.8288, 0.6071], ["Lu", 0.1723, 0.2128, 0.6386], ["N", 0.5554, 0.4837, 0.87], ["Lu", 0.7484, 0.6869, 0.8796], ["O", 0.3194, 0.0824, 0.8383], ["Lu", 0.8068, 0.2264, 0.6387], ["O", 0.1963, 0.2442, 0.7259], ["O", 0.3417, 0.6439, 0.9011], ["Lu", 0.4804, 0.7982, 0.7707], ["O", 0.1635, 0.3484, 0.6071], ["Lu", 0.9856, 0.8347, 0.9374], ["N", 0.5362, 0.5455, 0.7256], ["Lu", 0.0881, 0.0708, 0.697], ["Sr", 0.2015, 0.3185, 0.7768], ["O", 0.1375, 0.8297, 0.7746], ["N", 0.2866, 0.4104, 0.6648], ["O", 0.9489, 0.0812, 0.7836], ["N", 0.454, 0.3435, 0.7894], ["Lu", 0.3554, 0.4714, 0.8789], ["Lu", 0.8191, 0.1696, 0.7702], ["Sr", 0.3622, 0.9484, 0.94], ["Lu", 0.1828, 0.5368, 0.6386], ["O", 0.4589, 0.987, 0.6079], ["O", 0.0401, 0.5949, 0.8357], ["Lu", 0.6041, 0.5387, 0.7667], ["Sr", 0.1709, 0.8765, 0.6309], ["O", 0.1634, 0.897, 0.9076], ["O", 0.3337, 0.1892, 0.6094], ["Sr", 0.9285, 0.8539, 0.7631], ["O", 0.8373, 0.6578, 0.9658], ["O", 0.598, 0.7582, 0.6653], ["O", 0.1667, 0.3338, 0.9676], ["Sr", 0.7601, 0.4032, 0.7154], ["O", 0.2232, 0.069, 0.6653], ["N", 0.4999, 0.2091, 0.7144], ["O", 0.6638, 0.3324, 0.9645], ["N", 0.2834, 0.7467, 0.6607], ["Sr", 0.1307, 0.8505, 0.8232], ["O", 0.9901, 0.9887, 0.9681], ["Sr", 0.78, 0.9195, 0.8193], ["O", 0.6518, 0.4677, 0.6671], ["Sr", 0.491, 0.1961, 0.649], ["O", 0.9772, 0.126, 0.6664], ["Lu", 0.5081, 0.6796, 0.9403], ["O", 0.0351, 0.002, 0.6075], ["N", 0.6606, 0.8465, 0.964], ["Sr", 0.0815, 0.6634, 0.8846], ["Sr", 0.7552, 0.2304, 0.8785], ["O", 0.3365, 0.6781, 0.965], ["O", 0.6298, 0.2601, 0.8385], ["Lu", 0.8454, 0.4835, 0.9416], ["Lu", 0.0637, 0.6019, 0.7643], ["O", 0.6238, 0.0681, 0.6579], ["Sr", 0.7429, 0.6967, 0.6945], ["N", 0.3274, 0.1528, 0.961], ["Lu", 0.1491, 0.1661, 0.9437], ["O", 0.2688, 0.6155, 0.7833], ["O", 0.8187, 0.2074, 0.7277], ["O", 0.2556, 0.4149, 0.8402], ["N", 0.5932, 0.0281, 0.9109], ["O", 0.6501, 0.749, 0.7816], ["Lu", 0.49, 0.8484, 0.6378], ["O", 0.9555, 0.7448, 0.6608], ["Sr", 0.5155, 0.5505, 0.6336], ["Sr", 0.1449, 0.7827, 0.6982], ["Sr", 0.8108, 0.4517, 0.8115], ["O", 0.8568, 0.1395, 0.6061], ["O", 0.9372, 0.4183, 0.6623]]}, "definitions": "The barrier for holes is the channel's valence edge less the insulator's, and that for electrons is the insulator's conduction edge less the channel's. By our own rule, the glass's valence edge passes over one filled level for every 20 anions, which in oxides usually puts it 0.2 to 0.7 eV under the highest, and with nitrogen can put it further. Its conduction edge passes over up to as many empty levels that are spread over fewer than ten atoms.", "run_times": ["r²SCAN and HSE06 on the channel's crystal (8 atoms): 8 s on 16 vCPUs (Intel Xeon).", "melt, quench and vibrations of the glass with PET-MAD, 6 runs (98 atoms): 769 to 1,859 s each on 4 vCPUs (AMD EPYC, Intel Xeon).", "r²SCAN relaxation of the glass in the DFT code, 6 runs (98 atoms): 240 to 735 s each on 16 vCPUs (AMD EPYC).", "levels of the glass in the DFT code, once with HSE06 and twice with dielectric-dependent PBE0, 6 runs (98 atoms): 498 to 1,019 s each on 16 vCPUs (AMD EPYC, Intel Xeon).", "melt and quench of the insulator on the channel with PET-MAD, 10 runs (273 atoms): 699 to 1,386 s each on 16 vCPUs (AMD EPYC, Intel Xeon).", "r²SCAN relaxation of the stack in the DFT code, 10 runs (369 atoms): 348 to 1,067 s each on 16 vCPUs (AMD EPYC, Intel Xeon)."]}